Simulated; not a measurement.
{"material": "amorphous SiO₂/largely crystalline HfO₂ with an oxide layer of In, at 10.9×10¹⁴ cations/cm²", "family": "thinner and thicker dipole layers between amorphous silica and largely crystalline hafnia", "design": {"dopant": "In", "codopant": null, "share": 50, "cations": 12}, "added_cations_1e14_per_cm2": {"In": 10.88}, "method": "Learned potentials made this structure. NEP89 quenched the two films, and PET-MAD relaxed them, and then, with every mass set to 25 u, melted the middle of the stack at 5000 K, held it at 3200 K for 4.5 ps, cooled it to 1400 K in 9 ps and then to 100 K, and relaxed it. r²SCAN at 500 eV (PAW, Γ point, dipole correction) then relaxed it for up to 12 steps, towards 0.12 eV/Å. Atoms tagged 0 stayed where the potentials put them, and those tagged 2 moved as one body. The undoped stacks' and crystalline oxides' values were calculated beforehand in the DFT code, with the same PAW files. A threshold shift is the vacuum step of a blank, which is the same stack with a layer of HfO₂, less this stack's. The blank's layer has as many cations as this one. What HSE06 adds to the blank is taken from a blank with eight. No cell was tested for whether bonds still join the silica to the hafnia.", "check_against_measurements": "At this dose the method failed its check. With La, Al and Y, mean shifts from the blank were 0.37 V off, where predicting no shift gives 0.29, though the three came out in the measured order. From the stack with no layer, which wasn't the check's zero, they were 0.20 V off. The measured values were interpolated or scaled from other doses, and the other elements and quantities are unchecked at this one. No measured shift was compared for In.", "limits": "There is no silicon channel, gate metal or fixed charge, and the layer was put at the interface by hand. The potentials have no explicit long-range electrostatics. PET-MAD's energies favour large dipoles more than r²SCAN's do, so it probably exaggerates differences between layers. The slab's free faces can set its gap. The melt's height is fixed by an assumed volume for each oxide, which the added thickness mostly repeats.", "note": "This is one small glass. Its step scatters from glass to glass by 0.6 to 1.2 V, depending on the layer, so only the mean of many is a prediction. A state's shares are as the DFT code divides it among the atoms, and another division would give other shares.", "zero_of_the_shifts": "The blank only adds HfO₂ to HfO₂, which should shift nothing, yet its vacuum step lies 0.41 ± 0.05 V from that of the stack with no layer, for an unknown cause. So the zero of these shifts is unsure by about that much, and those from the blank were mostly more negative than the measured ones. This layer's mean shift is negative from the blank and positive from the stack with no layer, so the calculation doesn't show which way it moves a threshold.", "threshold_shift_of_all_cells_V": {"mean": -0.212, "standard_error": 0.07, "cells": 126, "mean_from_the_stack_with_no_layer": 0.197}, "r2SCAN": {"vacuum_step_hafnia_less_silica_eV": -1.054, "slab_gap_eV": 2.292, "highest_filled_state_shares": {"Si": 0.0, "O": 0.96, "Hf": 0.04, "In": 0.01}, "lowest_empty_state_shares": {"Si": 0.06, "O": 0.56, "Hf": 0.01, "In": 0.37}, "threshold_shift_V": -1.022, "largest_force_left_eV_per_angstrom": 0.077, "dopants": {"In": {"effective_coordination_number": 4.83, "oxygen_bond_angstrom": 2.136, "share_of_its_oxygens_on_Si": 0.71, "share_of_its_oxygens_on_Hf": 0.34}}, "Si_O_Si_bridges": 34, "oxygens_on_one_Si": 27, "O_O_bonds": 0}, "structure_from_the_learned_potentials": {"cell_angstrom": [10.5, 10.5, 30.0], "elements": "Si Si Si O O Si O Si O O O O O Si O Si O Si O O O Si O O Si O O O O O Si Si Si O Si Si O Si O O O O Si O Si O O O O O Si Si O O O Si Si O O O Si O O Si O O O O O O O O Hf O O O Hf O O O O O O O O O O O Hf Hf O O O O Hf O Hf Hf Hf Hf Hf O O O O Hf O Hf O Hf Hf O O O O Hf O O Hf O Hf Hf Hf O O Hf Hf O Hf Hf O O O O Hf O O O O O O O O O In O In O O In In O In O In O O O In O O O O In O In O O In O In O O In", "tags": "100000100111101010100010000011111100110000011010001111111110111101101000122212212212222111111221112121211212122211211122211221112212212111221221111111111111111111111111111111", "positions_angstrom": [[7.397, 4.935, 10.96], [4.351, 6.326, 8.772], [2.448, 8.462, 7.923], [2.838, 4.144, 6.083], [7.627, 9.33, 5.226], [5.653, 1.527, 7.673], [5.06, 0.847, 8.996], [7.677, 0.293, 5.92], [6.146, 0.677, 6.353], [9.988, 6.232, 19.384], [8.213, 9.222, 12.068], [6.005, 4.23, 10.668], [7.373, 5.732, 12.408], [7.079, 5.138, 6.026], [10.22, 1.86, 12.121], [1.261, 4.443, 6.333], [2.393, 3.808, 10.382], [0.442, 7.311, 6.274], [4.338, 9.775, 10.886], [1.574, 8.473, 6.54], [0.241, 3.421, 5.532], [9.214, 2.897, 5.848], [9.656, 0.29, 17.09], [8.537, 1.519, 5.189], [8.112, 7.9, 5.856], [5.745, 7.101, 8.614], [7.882, 7.853, 7.476], [10.353, 6.924, 7.725], [0.082, 3.216, 9.952], [5.389, 2.11, 15.944], [0.271, 7.239, 9.269], [9.456, 2.494, 10.8], [9.636, 8.807, 11.55], [0.647, 5.864, 10.039], [7.291, 6.694, 8.466], [4.309, 4.074, 6.762], [4.33, 8.401, 13.175], [4.101, 2.983, 16.537], [3.362, 9.729, 8.271], [4.557, 2.524, 7.074], [8.149, 4.062, 5.464], [8.451, 0.153, 7.338], [8.473, 1.536, 8.206], [0.484, 9.048, 12.281], [3.762, 0.093, 9.594], [7.405, 5.312, 7.617], [1.452, 8.325, 9.205], [3.285, 7.091, 7.838], [7.002, 2.208, 8.276], [9.685, 7.836, 5.421], [4.268, 9.846, 12.506], [9.03, 9.544, 16.273], [9.635, 8.031, 10.17], [8.417, 3.668, 11.19], [9.316, 8.165, 17.065], [7.438, 5.089, 13.921], [3.042, 3.858, 13.699], [8.913, 1.329, 9.784], [8.807, 4.354, 14.272], [4.376, 4.826, 8.196], [3.58, 8.428, 16.259], [7.85, 6.123, 9.907], [1.039, 1.24, 14.866], [1.105, 4.373, 9.554], [0.984, 4.418, 7.953], [2.518, 0.996, 10.021], [3.596, 5.322, 13.225], [9.368, 2.627, 7.446], [3.244, 3.472, 15.231], [7.318, 6.586, 5.291], [1.026, 5.926, 5.695], [5.529, 4.662, 5.836], [1.144, 9.944, 20.594], [3.656, 6.418, 22.988], [6.143, 1.172, 24.747], [3.656, 9.918, 22.99], [6.416, 2.979, 20.73], [6.185, 6.418, 22.791], [0.938, 6.414, 22.812], [4.924, 4.754, 21.095], [6.142, 4.67, 24.745], [3.343, 1.164, 24.808], [5.021, 1.117, 21.174], [8.583, 8.166, 24.811], [0.897, 4.665, 24.768], [6.143, 8.175, 24.741], [8.912, 2.911, 22.996], [5.075, 2.845, 19.261], [6.545, 9.977, 20.623], [3.59, 8.06, 19.669], [5.059, 8.222, 21.054], [0.261, 4.637, 21.242], [0.714, 1.154, 18.938], [6.185, 9.925, 22.787], [2.194, 6.415, 24.391], [2.87, 9.958, 19.407], [0.911, 6.536, 20.769], [9.377, 4.873, 18.019], [10.03, 1.163, 23.291], [9.037, 1.191, 18.992], [7.436, 9.916, 24.375], [1.533, 3.558, 13.197], [0.939, 9.916, 22.81], [6.156, 4.095, 14.105], [2.222, 1.205, 21.096], [2.194, 2.914, 24.391], [5.072, 6.451, 18.992], [10.027, 4.663, 23.293], [8.139, 9.87, 19.182], [7.435, 6.416, 24.378], [2.194, 9.915, 24.392], [8.912, 9.914, 22.994], [10.156, 8.216, 21.183], [9.63, 9.509, 14.741], [6.187, 2.914, 22.788], [0.79, 2.741, 20.62], [2.88, 0.155, 12.919], [7.547, 1.365, 20.525], [7.435, 2.912, 24.377], [3.343, 8.165, 24.807], [4.774, 4.668, 23.272], [3.934, 4.642, 19.301], [6.479, 6.39, 20.539], [0.94, 2.91, 22.809], [3.658, 2.917, 22.992], [9.004, 8.051, 19.317], [3.62, 1.322, 19.665], [2.56, 6.136, 19.661], [4.773, 8.169, 23.269], [4.775, 1.168, 23.271], [3.883, 6.403, 10.294], [0.899, 8.167, 24.768], [8.581, 4.662, 24.809], [9.977, 3.01, 16.332], [10.028, 8.166, 23.293], [9.709, 3.209, 19.149], [10.117, 1.039, 21.091], [7.463, 1.652, 17.736], [0.899, 1.167, 24.768], [8.585, 1.162, 24.81], [7.612, 4.586, 17.015], [8.913, 6.415, 22.999], [3.342, 4.667, 24.806], [2.227, 8.196, 21.104], [5.007, 6.692, 13.928], [0.5, 8.712, 18.96], [5.691, 2.145, 13.727], [7.601, 6.667, 18.586], [2.09, 8.472, 15.468], [6.173, 6.109, 17.047], [5.956, 0.257, 17.109], [4.485, 4.4, 17.273], [7.714, 10.151, 13.811], [4.35, 9.811, 16.19], [4.11, 4.613, 11.151], [5.63, 0.176, 13.095], [6.903, 6.373, 14.84], [2.505, 3.29, 19.682], [0.989, 1.578, 16.918], [7.449, 4.638, 20.454], [7.402, 9.713, 15.921], [5.354, 10.203, 19.011], [2.991, 7.905, 17.687], [7.833, 2.791, 16.046], [4.584, 7.15, 15.905], [1.974, 1.934, 11.696], [7.538, 8.085, 20.809], [7.774, 1.684, 14.236], [10.264, 2.84, 14.166], [0.34, 5.627, 16.965], [1.239, 9.827, 14.074], [3.921, 2.848, 12.683], [3.158, 1.968, 17.414], [0.912, 7.551, 17.205]]}, "structure_after_r2SCAN": {"cell_angstrom": [10.5, 10.5, 30.0], "elements": "Si Si Si O O Si O Si O O O O O Si O Si O Si O O O Si O O Si O O O O O Si Si Si O Si Si O Si O O O O Si O Si O O O O O Si Si O O O Si Si O O O Si O O Si O O O O O O O O Hf O O O Hf O O O O O O O O O O O Hf Hf O O O O Hf O Hf Hf Hf Hf Hf O O O O Hf O Hf O Hf Hf O O O O Hf O O Hf O Hf Hf Hf O O Hf Hf O Hf Hf O O O O Hf O O O O O O O O O In O In O O In In O In O In O O O In O O O O In O In O O In O In O O In", "tags": "100000100111101010100010000011111100110000011010001111111110111101101000122212212212222111111221112121211212122211211122211221112212212111221221111111111111111111111111111111", "positions_angstrom": [[7.369, 4.969, 10.946], [4.351, 6.326, 8.772], [2.448, 8.462, 7.923], [2.838, 4.144, 6.083], [7.627, 9.33, 5.226], [5.653, 1.527, 7.673], [5.05, 0.857, 8.997], [7.677, 0.293, 5.92], [6.146, 0.677, 6.353], [9.741, 6.263, 19.155], [8.036, 9.292, 11.907], [5.971, 4.269, 10.656], [7.364, 5.805, 12.358], [7.079, 5.138, 6.026], [10.093, 1.83, 12.105], [1.261, 4.443, 6.333], [2.366, 3.851, 10.344], [0.442, 7.311, 6.274], [4.204, 9.795, 10.859], [1.574, 8.473, 6.54], [0.241, 3.421, 5.532], [9.214, 2.897, 5.848], [9.344, 0.319, 16.957], [8.537, 1.519, 5.189], [8.112, 7.9, 5.856], [5.745, 7.101, 8.614], [7.882, 7.853, 7.476], [10.353, 6.924, 7.725], [0.072, 3.216, 9.983], [5.096, 2.154, 15.799], [0.247, 7.261, 9.262], [9.395, 2.508, 10.785], [9.466, 8.865, 11.438], [0.579, 5.881, 10.042], [7.291, 6.694, 8.466], [4.309, 4.074, 6.762], [4.071, 8.445, 13.14], [3.812, 3.004, 16.415], [3.362, 9.729, 8.271], [4.557, 2.524, 7.074], [8.149, 4.062, 5.464], [8.451, 0.153, 7.338], [8.473, 1.536, 8.206], [0.303, 9.085, 12.19], [3.715, 0.14, 9.562], [7.405, 5.312, 7.617], [1.448, 8.322, 9.206], [3.285, 7.091, 7.838], [7.002, 2.208, 8.276], [9.685, 7.836, 5.421], [4.053, 9.885, 12.466], [8.731, 9.566, 16.134], [9.562, 8.076, 10.068], [8.375, 3.691, 11.161], [8.984, 8.18, 16.924], [7.217, 5.136, 13.849], [2.779, 3.933, 13.61], [8.903, 1.325, 9.771], [8.528, 4.327, 14.262], [4.376, 4.826, 8.196], [3.269, 8.437, 16.138], [7.859, 6.131, 9.892], [0.802, 1.27, 14.781], [1.065, 4.397, 9.552], [0.984, 4.418, 7.953], [2.479, 1.076, 9.936], [3.341, 5.388, 13.144], [9.368, 2.627, 7.446], [2.934, 3.524, 15.139], [7.318, 6.586, 5.291], [1.026, 5.926, 5.695], [5.529, 4.662, 5.836], [0.816, 9.947, 20.456], [3.29, 6.41, 22.838], [5.777, 1.164, 24.597], [3.29, 9.91, 22.84], [6.076, 2.972, 20.595], [5.82, 6.411, 22.64], [0.573, 6.406, 22.661], [4.57, 4.746, 20.95], [5.776, 4.662, 24.595], [2.978, 1.157, 24.658], [4.681, 1.106, 21.02], [8.217, 8.158, 24.661], [0.532, 4.657, 24.618], [5.777, 8.167, 24.59], [8.547, 2.904, 22.846], [4.744, 2.847, 19.123], [6.214, 9.972, 20.486], [3.266, 8.074, 19.535], [4.718, 8.215, 20.926], [-0.093, 4.638, 21.078], [0.408, 1.167, 18.816], [5.819, 9.917, 22.636], [1.829, 6.408, 24.241], [2.545, 9.969, 19.282], [0.588, 6.523, 20.624], [9.105, 4.869, 17.835], [9.664, 1.155, 23.141], [8.722, 1.179, 18.879], [7.07, 9.909, 24.225], [1.287, 3.628, 13.079], [0.574, 9.909, 22.66], [5.877, 4.199, 13.843], [1.886, 1.22, 20.966], [1.829, 2.906, 24.24], [4.757, 6.455, 18.867], [9.662, 4.655, 23.143], [7.802, 9.866, 19.038], [7.07, 6.408, 24.228], [1.829, 9.908, 24.241], [8.546, 9.906, 22.844], [9.816, 8.187, 21.02], [9.363, 9.549, 14.615], [5.822, 2.907, 22.638], [0.458, 2.751, 20.484], [2.665, 0.208, 12.832], [7.209, 1.362, 20.387], [7.07, 2.905, 24.227], [2.977, 8.158, 24.657], [4.408, 4.66, 23.122], [3.601, 4.647, 19.164], [6.142, 6.386, 20.438], [0.574, 2.902, 22.659], [3.292, 2.909, 22.842], [8.669, 8.049, 19.176], [3.276, 1.334, 19.532], [2.238, 6.136, 19.522], [4.407, 8.162, 23.119], [4.41, 1.16, 23.121], [3.885, 6.418, 10.293], [0.533, 8.159, 24.618], [8.216, 4.655, 24.659], [9.745, 3.044, 16.241], [9.663, 8.158, 23.143], [9.375, 3.21, 18.993], [9.77, 1.035, 20.93], [7.136, 1.65, 17.622], [0.534, 1.159, 24.618], [8.22, 1.154, 24.66], [7.325, 4.569, 16.873], [8.547, 6.407, 22.849], [2.976, 4.659, 24.656], [1.884, 8.193, 20.949], [4.752, 6.728, 13.866], [0.15, 8.785, 18.8], [5.468, 2.202, 13.643], [7.3, 6.633, 18.472], [1.796, 8.479, 15.332], [5.871, 6.082, 16.959], [5.644, 0.264, 16.981], [4.209, 4.416, 17.15], [7.47, 10.188, 13.667], [4.042, 9.822, 16.071], [4.071, 4.621, 11.151], [5.403, 0.213, 13.048], [6.644, 6.401, 14.765], [2.162, 3.302, 19.534], [0.708, 1.582, 16.821], [7.109, 4.638, 20.373], [7.114, 9.76, 15.766], [5.039, 10.146, 18.868], [2.656, 7.932, 17.561], [7.618, 2.754, 15.952], [4.285, 7.158, 15.822], [1.84, 1.958, 11.619], [7.206, 8.082, 20.672], [7.532, 1.725, 14.102], [10.064, 2.889, 14.083], [0.042, 5.641, 16.747], [0.994, 9.876, 13.979], [3.692, 2.903, 12.631], [2.878, 1.986, 17.29], [0.582, 7.562, 17.084]]}, "run_times": ["melt and quench of 2 cells with the learned potential PET-MAD, 64 runs (174 atoms): 3,226 to 5,689 s each on 4 vCPUs (AMD EPYC, Intel Xeon).", "r²SCAN relaxation, 127 runs (174 atoms): 132 to 1,174 s each on 16 vCPUs (AMD EPYC, Intel Xeon).", "HSE06 single point, 4 runs (174 atoms): 539 to 1,012 s each on 16 vCPUs (AMD EPYC, Intel Xeon)."]}